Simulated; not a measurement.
{"formula": "Ca9Sb3N2", "space_group": "P-3m1", "property": "orbital make-up of the electronic states", "method": {"name": "r²SCAN+rVV10, with Löwdin's projections of the states", "program": "our DFT code", "known_error": "In our tests on 61 crystals, our DFT code and VASP agreed within 0.05 eV on a centre and 1 point on a share nine times in ten, but another choice of orbitals often changes a share by 10 to 60% of itself, and typically moves a centre by 0.1 eV, or by 0.3 for an early metal's d and 0.7 for a metal's p."}, "notes": ["Our DFT code projects the states on free atoms' orbitals, made orthogonal by Löwdin's method, and our own script averages over energy, so counts and shares are approximate.", "A shell's centre is the mean energy of the middle 80% of its filled states, over all its element's atoms, and its marks are the means around their 10% and 90% points. Its count includes its share of the bonds, so a formally empty shell has one too.", "What a shell has below the lowest energy that is counted, as in the 2s bands of N, O and F, is left out, so its count can be short.", "Energies are from the Fermi level, and states are counted down to −12 eV, or −17 for Sb 5s. A shell may have gaps between its marks, so its centre is a mean and needn't be a level. Weight in a distant band can pull a mark far out, and the centre too.", "Densities of states are of both spins, and are converged to about 5%, except beside narrow peaks and in dips. Those at the Fermi level are averaged over about 0.1 eV, so beside a steep edge they take in its tail.", "The rest of the states lies in shells that aren't named, such as most elements' outer s, or in no orbital, as between the atoms. Most metals' empty p shells aren't projected on, so their neighbours' counts and shares take in part of that weight.", "The empty d shell of Ca is projected on for the shares, and not for the counts.", "The d shell of Ca is wide enough to take in part of the neighbours' states, so its weight at the Fermi level can be too high.", "These states are calculated without spin–orbit coupling, which would split Sb 5p."], "structure": {"cell": {"a": 6.888, "c": 8.443}, "sites": [["Ca", "3e", 0.5, 0, 0], ["Ca", "6i", 0.1724, 0.8276, 0.3252], ["Sb", "1a", 0, 0, 0], ["Sb", "2d", "1/3", "2/3", 0.6641], ["N", "2d", "1/3", "2/3", 0.167]], "relaxed_in": "r²SCAN+rVV10", "starting_structure": "a calculated one from the Alexandria database"}, "values": {"filled_shells": {"Sb 5s": {"electrons_per_atom": 1.8, "centre_eV": -10.28, "lower_mark_eV": -10.5, "upper_mark_eV": -9.3}, "Sb 5p": {"electrons_per_atom": 4.9, "centre_eV": -3.46, "lower_mark_eV": -4.6, "upper_mark_eV": -2.7}, "N 2p": {"electrons_per_atom": 4.9, "centre_eV": -3.51, "lower_mark_eV": -4.5, "upper_mark_eV": -2.9}}, "states_at_the_fermi_level_per_eV_per_atom": 0.2, "mean_states_per_eV_per_atom_in_ranges_from_the_fermi_level": {"−1.5 to 0 eV": 0.14, "−0.3 to 0 eV": 0.15, "0 to 0.3 eV": 0.38, "0 to 1.5 eV": 0.9}, "shares_at_the_fermi_level_percent": {"Ca 3d": 78, "Sb 5p": 3, "Sb 5s": 1, "N 2p": 1, "the rest": 17}, "states_at_the_fermi_level_per_eV_per_atom_of_its_element": {"Ca 3d": 0.24, "Sb 5s": 0.006, "Sb 5p": 0.033, "N 2p": 0.009}}, "ground_state": {"method": "r²SCAN+rVV10", "program": "our DFT code", "energy_above_hull_meV_per_atom": 37, "magnetic_order": "none"}, "notes_on_the_results": {"notes": ["Within 1.5 eV of the Fermi level the density of states, per eV and atom and averaged over about 0.1 eV, is highest (1.27) at the upper end of that range. Unaveraged, it is under 0.002, as in a gap or a very light band, from about −1.12 to −0.82 eV."]}, "run_times": {"this_property": ["Our DFT code, r²SCAN+rVV10 single point with density of states, 2 runs (14 atoms, 180 k-points, 968-point k-mesh for the density of states): 28 to 33 s each on 16 vCPUs (AMD EPYC).", "Of these, the runs added for the analysis of the shells (methods run: r²SCAN+rVV10) used 7.5 vCPU-minutes.", "Of these, the runs added for the analysis of the Fermi level (methods run: r²SCAN+rVV10) used 8.8 vCPU-minutes.", "A calculation may also rest on runs that weren't added for it."]}}